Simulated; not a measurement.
{"formula": "La2NiAuZn", "space_group": "P2_1/m", "property": "Mössbauer parameters", "of": {"nucleus": "197Au"}, "method": {"name": "r²SCAN", "program": "dft", "known_error": "Those of linear gold(I) were 11 to 38% too small, and those of square-planar gold(III) up to 1.9 mm/s off, most of all where the measured one is near zero."}, "notes": ["Spin–orbit coupling is left out, which can move the gradients at and beside Au. In our tests it moved some heavy elements' by next to nothing, and Bi's in Bi₂Se₃ by over half.", "The line was fitted to shifts from −1.47 to +2.45 mm/s, so one outside that range may be further off."], "values": {"sites": {"Au": {"isomer_shift_mm_per_s": null, "quadrupole_splitting_mm_per_s": 2.35, "Vzz_1e21_V_per_m2": 21.7, "asymmetry": 0.37, "Vzz_axis": "at 76° to its shortest bond (to Zn)"}}}, "structure": {"cell": {"a": 7.461, "b": 4.501, "c": 7.391, "beta": 112.13}, "sites": [["La", "2e", 0.0407, 0.25, 0.2102], ["La", "2e", 0.6473, 0.25, 0.3717], ["Ni", "2e", 0.0745, 0.25, 0.5905], ["Au", "2e", 0.6553, 0.25, 0.8347], ["Zn", "2e", 0.3229, 0.25, 0.9317]], "relaxed_in": "r²SCAN", "starting_structure": "a calculated one from the Alexandria database"}, "ground_state": {"method": "r²SCAN", "program": "dft", "energy_above_hull_meV_per_atom": 25, "magnetic_order": "none"}, "notes_on_the_results": {"notes": ["The parameters are for atoms at rest. Velocities are for the γ ray of 77.3 keV. The splitting has the sign of eQVzz, for the ground level's tabulated quadrupole moment Q of +547 mb (Stone, IAEA, INDC(NDS)-0833, 2021).", "At Au the isomer shift comes out as +6.23 mm/s.", "By Löwdin's projections in the DFT code, Au's d orbitals hold 9.62 electrons, and dxy + dx²−y² − (dxz + dyz)/2 − dz² is +0.02, with z along the axis of Vzz. These counts move charge from anions to cations, so they compare only between sites with like neighbours, and to about 0.03 electron. A positive imbalance makes Vzz more positive, but uneven p orbitals, which aren't counted, often outweigh it.", "The isomer shift is against a source in Pt, from the density at the nucleus by a straight line that is fitted to the measured shifts of 12 sites. It misses those by nearly a fifth of their range, so the shift isn't given as a value."]}, "run_times": {"this_property": ["r²SCAN single point with electric field gradients (10 atoms, 1,728 k-points): 2.1 min on 16 vCPUs (Intel Xeon).", "r²SCAN single point with electric field gradients on a coarser k-mesh as a check (10 atoms, 864 k-points): 3.0 min on 4 vCPUs (Intel Xeon).", "r²SCAN single point (10 atoms, 384 k-points): 27 s on 16 vCPUs (AMD EPYC).", "Together these used 53 vCPU-minutes."]}}